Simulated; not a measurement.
{"formula": "Y4Ti3SnO14", "space_group": "R-3m", "property": "band gap", "method": {"name": "HSE06, without phonons or spin–orbit coupling, but for the values that name the coupling", "program": "dft"}, "notes": ["The change that spin–orbit coupling makes to the gap is from HSE06 made self-consistent with it.", "Coordinates of k are in the reciprocal axes of the conventional cell."], "values": {"band_gap_eV": 4.77, "gap_type": "indirect, but nearly direct", "valence_top_at": "zone-boundary point k = (0, 0.5, 1)", "conduction_bottom_at": "Γ", "least_direct_gap_eV": 4.79, "least_direct_gap_at": "Γ", "band_gap_with_spin_orbit_eV": 4.76, "gap_type_with_spin_orbit": "direct, or nearly so", "least_direct_gap_with_spin_orbit_eV": 4.76}, "structure": {"cell": {"a": 7.197, "c": 17.6}, "sites": [["Y", "3a", 0, 0, 0], ["Y", "9d", 0.5, 0, 0.5], ["Ti", "9e", 0.5, 0, 0], ["Sn", "3b", 0, 0, 0.5], ["O", "6c", 0, 0, 0.1241], ["O", "18h", 0.1353, 0.8647, 0.69], ["O", "18h", 0.1437, 0.8563, 0.4439]], "relaxed_in": "r²SCAN", "starting_structure": "a calculated one from the Materials Project"}, "ground_state": {"method": "r²SCAN", "program": "dft", "energy_above_hull_meV_per_atom": 10, "band_gap_eV": 3.51, "band_gap_with_spin_orbit_eV": 3.5, "magnetic_order": "none"}, "notes_on_the_results": {"on_the_method": {"known_error": "In our tests on 35 oxides of early transition metals to which it gave over 4 eV, HSE06's gap was always wider than the measured one, mostly an edge of absorption, by 1.0 eV on average."}}, "run_times": {"this_property": ["HSE06 single point with band energies (22 atoms, 3×3×3 k-mesh, bands at 7 k-points): 65 s on 16 vCPUs (Intel Xeon).", "HSE06 single point (22 atoms, 16 k-points): 7 s on 16 vCPUs (AMD EPYC).", "HSE06+SOC single point (22 atoms, 16 k-points): 73 s on 16 vCPUs (Intel Xeon).", "Together these used 39 vCPU-minutes."]}}